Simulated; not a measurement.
{"formula": "TiW", "space_group": "P2_1/m", "property": "orbital make-up of the electronic states", "method": {"name": "r²SCAN, with Löwdin's projections of the states", "program": "our DFT code", "known_error": "In our tests on 61 crystals, our DFT code and VASP agreed within 0.05 eV on a centre and 1 point on a share nine times in ten, but another choice of orbitals often changes a share by 10 to 60% of itself, and typically moves a centre by 0.1 eV, or by 0.3 for an early metal's d and 0.7 for a metal's p."}, "notes": ["Our DFT code projects the states on free atoms' orbitals, made orthogonal by Löwdin's method, and our own script averages over energy, so counts and shares are approximate.", "A shell's centre is the mean energy of the middle 80% of its filled states, over all its element's atoms, and its marks are the means around their 10% and 90% points. Its count includes its share of the bonds, so a formally empty shell has one too.", "Energies are from the Fermi level, and states are counted down to −17 eV. A shell may have gaps between its marks, so its centre is a mean and needn't be a level. Weight in a distant band can pull a mark far out, and the centre too.", "Densities of states are of both spins, and are converged to about 5%, except beside narrow peaks and in dips. Those at the Fermi level are averaged over about 0.1 eV, so beside a steep edge they take in its tail.", "The rest of the states lies in shells that aren't named, such as most elements' outer s, or in no orbital, as between the atoms. Most metals' empty p shells aren't projected on, so their neighbours' counts and shares take in part of that weight.", "These states are calculated without spin–orbit coupling, which would split W 5d."], "values": {"filled_shells": {"Ti 3d": {"electrons_per_atom": 2.9, "centre_eV": -1.3, "lower_mark_eV": -3.3, "upper_mark_eV": -0.2}, "W 5d": {"electrons_per_atom": 5.1, "centre_eV": -2.16, "lower_mark_eV": -4.1, "upper_mark_eV": -0.5}}, "states_at_the_fermi_level_per_eV_per_atom": 1.3, "mean_states_per_eV_per_atom_in_ranges_from_the_fermi_level": {"−1.5 to 0 eV": 1.3, "−0.3 to 0 eV": 1.35, "0 to 0.3 eV": 1.1, "0 to 1.5 eV": 0.67}, "shares_at_the_fermi_level_percent": {"Ti 3d": 55, "W 5d": 30, "the rest": 14}, "states_at_the_fermi_level_per_eV_per_atom_of_its_element": {"Ti 3d": 1.44, "W 5d": 0.79}}, "structure": {"cell": {"a": 6.39, "b": 4.504, "c": 6.922, "beta": 103.75}, "sites": [["Ti", "2e", 0.0384, 0.25, 0.1571], ["Ti", "2e", 0.3877, 0.25, 0.5062], ["Ti", "2e", 0.8686, 0.25, 0.507], ["W", "2e", 0.2129, 0.25, 0.8308], ["W", "2e", 0.5403, 0.25, 0.1622], ["W", "2e", 0.7044, 0.25, 0.8348]], "relaxed_in": "r²SCAN", "starting_structure": "a calculated one from the Open Quantum Materials Database"}, "ground_state": {"method": "r²SCAN", "program": "our DFT code", "energy_above_hull_meV_per_atom": 90, "magnetic_order": "none"}, "notes_on_the_results": {"notes": ["Within 1.5 eV of the Fermi level the density of states, per eV and atom and averaged over about 0.1 eV, is highest (1.59) at −0.60 eV. It stays above half of that from −2.53 to +0.62 eV, which reaches beyond those 1.5 eV. Within 1.5 eV of the Fermi level it is lowest (0.34) at +1.15 eV.", "The remaining notes are on the crystal's structure and ground state.", "Another structure of this formula, one from OQMD in space group Cmmm, lies 45 meV per atom below the crystal."]}, "run_times": {"this_property": ["Our DFT code, r²SCAN single point with density of states (12 atoms, 288 k-points, 1,650-point k-mesh for the density of states): 41 s on 16 vCPUs (AMD EPYC)."]}}